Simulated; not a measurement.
{"formula": "K3Ce2HgS6", "space_group": "C2/m", "property": "relaxed structure and formation energy", "method": {"name": "r²SCAN+rVV10", "program": "dft", "known_error": "On compounds with a large volume per atom in our tests, it missed measured formation enthalpies by 0.06 eV per atom and volumes by 1.7% on average. Its competing phases and elements may have used any of our builds. Put on one zero, their energies agreed within 0.13 meV per atom in nine of ten, but about one magnetic run in fifty ended in another state."}, "notes": ["The values with spin–orbit coupling rest on a further run, with no atom moved and the spins started along c. All the others leave it out.", "The hull is built from a list of measured and predicted phases of these elements, in the same method. Most of those were relaxed by a learned potential and then loosely by DFT, which in a few left the potential's cell as it was.", "The states at the Fermi level are averaged over about 0.1 eV.", "A label such as K1 counts that element's sites, in the structure's order.", "Our list of phases has no other structure of this formula, so none was compared.", "r²SCAN leaves the 4f electron of trivalent Ce at the Fermi level, which can make an insulator a metal. A partly filled 4f shell has several states in r²SCAN, and a calculation can end in one that is up to 0.1 eV per atom above the lowest.", "r²SCAN+rVV10 can give a metal moments that are too large, or that the real one lacks, and can choose the wrong order.", "The moment on Ce is the spin alone, without the orbital moment, which opposes the spin and is usually larger."], "caution": "Some of these results are doubtful; see the notes after them.", "values": {"formation_energy_eV_per_atom": -1.642, "energy_above_hull_meV_per_atom": 40, "cohesive_energy_eV_per_atom": 4.2, "band_gap_eV": 0.0, "states_at_fermi_level_per_eV_per_atom": 0.89, "unenhanced_sommerfeld_coefficient_mJ_per_K2_per_mol_of_atoms": 2.11, "density_g_per_cm3": 4.1, "volume_Å3_per_atom": 26.69, "magnetic_order": "antiferromagnetic", "kind_of_order_is_decided_in_this_method": false, "net_moment_μB_per_formula_unit": 0.0, "formation_energy_with_spin_orbit_eV_per_atom": -1.643, "band_gap_with_spin_orbit_eV": 0.0, "states_at_fermi_level_with_spin_orbit_per_eV_per_atom": 0.9, "dimensions_of_bonding": 3, "is_polar": false, "nearest_neighbours_Å": {"Hg–S": 2.55, "Ce–S": 2.73, "K–S": 3.11}, "neighbours": {"K1": "6 S (4 at 3.27 and 2 at 3.31 Å) [KS₆ octahedron, angles 80 to 100°]", "K2": "6 S (2 at 3.11, 2 at 3.12 and 2 at 3.19 Å) [KS₆ octahedron, angles 78 to 106°]", "Ce": "6 S (2 at 2.73, 2 at 2.78 and 2 at 2.89 Å) [CeS₆ octahedron, angles 83 to 98°]", "Hg": "6 S (2 at 2.55 and 4 at 3.05 Å, the nearest two 180° apart)", "S1": "1 Hg at 2.55 Å, 2 Ce at 2.89 Å and 3 K (2 at 3.19 and 1 at 3.31 Å)", "S2": "2 Ce at 2.73 and 2.78 Å (94° apart), 1 Hg at 3.05 Å and 3 K (1 at 3.11, 1 at 3.12 and 1 at 3.27 Å)"}, "shortest_distances_of_other_pairs_Å": {"K–K": 3.99}, "lowest_mixture_of_other_formulas": [{"formula": "KCeS2", "space_group": "R-3m", "share_of_atoms": 0.444, "formation_energy_eV_per_atom": -2.144, "structure_is_from": "the Materials Project"}, {"formula": "K2Hg3S4", "space_group": "Pbcn", "share_of_atoms": 0.25, "formation_energy_eV_per_atom": -0.7, "structure_is_from": "the Materials Project"}, {"formula": "K2CeS3", "space_group": "C2/m", "share_of_atoms": 0.222, "formation_energy_eV_per_atom": -1.848, "structure_is_from": "Alexandria"}, {"formula": "KCe2S6", "space_group": "Immm", "share_of_atoms": 0.083, "formation_energy_eV_per_atom": -1.72, "structure_is_by_analogy": true}], "energy_above_that_mixture_meV_per_atom": 40}, "structure": {"cell": {"a": 6.973, "b": 12.666, "c": 7.568, "beta": 106.57}, "sites": [["K", "2a", 0, 0, 0], ["K", "4g", 0, 0.3426, 0], ["Ce", "4h", 0, 0.1704, 0.5], ["Hg", "2d", 0, 0.5, 0.5], ["S", "4i", 0.2505, 0, 0.689], ["S", "8j", 0.2505, 0.1801, 0.2812]], "relaxed_in": "r²SCAN+rVV10", "before_relaxation": {"source": "a calculated one from the Alexandria database", "space_group": "C2/m", "cell": {"a": 7.025, "b": 12.85, "c": 7.665, "beta": 106.36}, "sites": [["K", "2a", 0, 0, 0], ["K", "4g", 0, 0.3416, 0], ["Ce", "4h", 0, 0.1705, 0.5], ["Hg", "2d", 0, 0.5, 0.5], ["S", "4i", 0.2478, 0, 0.686], ["S", "8j", 0.2498, 0.1818, 0.2835]]}}, "notes_on_the_results": {"notes": ["DFT reaches this structure both by itself and after a learned potential has taken the relaxation's first steps. No distortion of lower symmetry was looked for, except any that an order of spins or orbitals brings, so the crystal may be unstable against one.", "Through its 6 S, Ce shares edges with 3 Ce and 3 Hg. Through its 6 S, Hg shares edges with 6 Ce. That count leaves out K.", "The formation energy is relative to bcc K, fcc Ce, solid Hg and orthorhombic S₈.", "The magnetic order is undecided, since the states that were compared may fill their orbitals differently.", "Any gap is under 0.05 eV. Its Fermi level lies less than 0.1 eV above a gap of about 1.0 eV, with 2 electrons between them for every 24 atoms, and less than 0.1 eV below a gap of about 0.6 eV, with 2 holes between them for every 24 atoms."]}, "run_times": {"relaxation_and_ground_state": ["The learned potential PET-MAD, first guess at the structure, which DFT may not use (12 atoms): 12 s on 4 vCPUs (AMD EPYC).", "r²SCAN+rVV10 single point, 3 runs (12 atoms): from 25 s to 57 s (both of those: 30 k-points, spin-polarised) on 4 vCPUs (Intel Xeon), summing to 1.8 min.", "r²SCAN+rVV10 single point, 18 runs (spin-polarised): from 8 s (12 atoms, 96 k-points, light settings) to 2.3 min (24 atoms, 144 k-points) on 16 vCPUs, summing to 8.2 min.", "r²SCAN+rVV10 relaxation, 2 runs (12 atoms, spin-polarised): 14 s (45 k-points, 5 steps) and 76 s (135 k-points, 11 steps) on 16 vCPUs (Intel Xeon).", "r²SCAN+rVV10 single point with band energies (24 atoms, 144 k-points, bands at 238 k-points, spin-polarised): 3.1 min on 16 vCPUs (Intel Xeon).", "r²SCAN+rVV10 single point with density of states (24 atoms, 36 k-points, 288-point k-mesh for the density of states, spin-polarised): 2.9 min on 16 vCPUs (Intel Xeon).", "r²SCAN+rVV10+SOC single point with density of states (24 atoms, 36 k-points, 288-point k-mesh for the density of states): 21 min on 16 vCPUs (AMD EPYC).", "Together these used 9.9 vCPU-hours."]}}